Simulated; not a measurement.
{"title": "Diffusion of Pt through TaSi₂, by Si vacancies", "series": ["Guests in TaSi₂, on the Si site", "Pt in silicides, on a non-metal's site"], "method": "Plane-wave PAW DFT in our DFT code, in a neutral periodic cell of the ideal crystal, of fixed size, at 0 K, with no zero-point energy or spin–orbit coupling. The learned potential PET-OMat-S 1.0 proposed starting structures, and gives none of the values. r²SCAN relaxed them with quicker settings: a 2×2×2 k-mesh, a smearing of 0.2 eV, coarser grids, larger cores for a host's late metals, and plane waves that fade out around 390 eV. r²SCAN's energies are single points at those structures, on a 5×5×5 mesh (interpolated from a coarser one) with that cutoff at 570 eV and a search for lower electronic and magnetic states, and are extrapolated from a smearing of 0.1 eV to none. PBEsol, RPBE and optB86b-vdW gave single points on the coarse mesh, with spin only where r²SCAN has moments and with those structures stretched to each one's own lattice, and take r²SCAN's correction for the mesh. Tantalum has 13 valence electrons.", "search": "The potential found 34 forms and tried 87 paths between them. r²SCAN then made 22 relaxations, screened the saddles that could matter by single points, and made 9 climbing-image elastic bands, from bent starts. No saddle's vibrations were calculated. The search allows one vacancy, within 5.5 Å of the guest, and at most one host atom on a wrong site, so it leaves out clusters of vacancies. This is diffusion through the perfect lattice, while in a real film grain boundaries are often much faster.", "definitions": "The migration barrier is the highest saddle of the lowest path found on which the guest can travel without end, over the defect's lowest form. The pair has to travel as a whole, so the vacancy must also get round the guest, or leave it and come back. A binding energy is positive where the two attract. The activation energies are the highest saddle over the lone guest on its site, with and without the cost of making the vacancy, and hold at low temperature while few guests are paired. But where a vacancy costs less than the binding energy, most guests on these sites are paired in equilibrium, so the one with equilibrium vacancies counts from the pair, and equals the migration barrier. Clusters aren't allowed for. A guest that prefers another sort of site has to pay that difference too. A removed host atom goes to a reservoir at either of two limits. Each is where the host meets that pure element (body-centred cubic Ta; diamond-cubic Si) or, if that comes first, where the other element's vacancies cost nothing. Each method has its own limits, which are named as in r²SCAN. These are outer bounds, which ignore antisites, the host's other compounds and any that the guest would form. A relaxation volume is by how much the defect would swell the crystal at a fixed shape (which the bulk modulus also assumes), and directions are on the conventional cell's three axes.", "known_errors": "Against measurements, the main method's activation energies with equilibrium vacancies, taken at a pure element's chemical potential or midway between the two and not at these records' narrower limits, were 51% off on average (2.25 eV, and at worst 101% too high, for Mo in MoSi₂) for 10 cases in TiC, ZrC, NbC, NiAl, MoSi₂, TiSi₂, CoSi₂ and TiN, and 9 were too high. That misses our mark for the values. The other functionals erred alike. The cell's size and the search's limits explain a part. The rest, which wasn't tested, is probably that real samples are off stoichiometry, and diffuse by clusters of defects or along boundaries. So diffusion in a real film may be many decades faster. The barrier wasn't checked apart from the other terms. In tests, a final mesh 1.6 times as dense moved 9 barriers by 0.01 eV on average (0.4% of their size, and 0.03 eV at most), and 21 vacancies' formation energies by 0.03 eV on average (1.4% of their size, and 0.13 eV at most). Cells of twice the size moved 14 barriers by 0.09 eV on average (3.0% of their size, and 0.39 eV at most), and 12 vacancies' formation energies by 0.07 eV on average (2.3% of their size, and 0.29 eV at most). VASP in our DFT code's place moved 7 barriers by 0.01 eV on average (0.3% of their size, and 0.02 eV at most), and 4 vacancies' formation energies by 0.01 eV on average (0.3% of their size, and 0.02 eV at most). The search can miss a lower path or form. Of 53 routes that a test searched again, twice as hard and with other potentials, 4 ended with a saddle or a resting form over 0.1 eV lower, and 2 with one that much higher, by up to 23% of the barrier. Binding energies are less sure in proportion. The denser mesh moved 7 of them by 0.03 eV on average (9% of their size, and 0.06 eV at most), and the larger cells moved 10 by 0.04 eV (10%, and 0.14 eV at most).", "host": {"name": "TaSi₂", "structure": "CrSi₂ type", "space_group": "P6_222 (180)", "r²SCAN lattice constants, Å": [4.777, 4.777, 6.556], "r²SCAN bulk modulus, GPa": 196, "supercell": "162 sites, at least 13.11 Å from their images", "formation energy, eV per atom": {"r²SCAN": -0.46, "PBEsol": -0.58, "RPBE": -0.44, "optB86b-vdW": -0.45}, "r²SCAN mean Bader charges, e": {"Ta": 0.94, "Si": -0.47}, "r²SCAN chemical potentials, in eV from the pure elements'": {"Ta-rich": {"Ta": 0.0, "Si": -0.69}, "Si-rich": {"Ta": -1.38, "Si": 0.0}}}, "values": {"migration barrier, eV": {"r²SCAN": 0.95, "PBEsol": 0.88, "RPBE": 0.82, "optB86b-vdW": 0.82}, "vacancy's formation energy, eV": {"against pure Si": {"r²SCAN": 1.99, "PBEsol": 2.32, "RPBE": 1.81, "optB86b-vdW": 1.97}, "Ta-rich": {"r²SCAN": 1.3, "PBEsol": 1.44, "RPBE": 1.15, "optB86b-vdW": 1.29}, "Si-rich": {"r²SCAN": 1.99, "PBEsol": 2.32, "RPBE": 1.81, "optB86b-vdW": 1.97}}, "activation energy with equilibrium vacancies, eV": {"Ta-rich": {"r²SCAN": 2.11, "PBEsol": 2.37, "RPBE": 2.0, "optB86b-vdW": 2.15}, "Si-rich": {"r²SCAN": 2.8, "PBEsol": 3.24, "RPBE": 2.67, "optB86b-vdW": 2.83}}, "binding energy of the lowest pair, eV": {"r²SCAN": 0.14, "PBEsol": -0.05, "RPBE": -0.03, "optB86b-vdW": -0.05}, "activation energy at a fixed concentration of vacancies, eV": {"r²SCAN": 0.81, "PBEsol": 0.93, "RPBE": 0.85, "optB86b-vdW": 0.86}, "r²SCAN binding energy of a pair 5.45 Å apart, partly with the quicker settings, eV": -0.07, "the path's highest hop that moves the guest": {"in which": "the guest moves 2.41 Å", "its top over the lowest pair, eV": {"r²SCAN": 0.95, "PBEsol": 0.88, "RPBE": 0.82, "optB86b-vdW": 0.82}}, "directions": "That barrier is for travel along [0 0 1] or any equivalent. A vacancy that goes further than 5.5 Å from the guest wasn't tried, and might open more directions at that barrier.", "migration barrier in all three dimensions (an upper bound), eV": {"r²SCAN": 1.01, "PBEsol": 0.89, "RPBE": 0.83, "optB86b-vdW": 0.82}, "agreement": "r²SCAN, PBEsol, RPBE and optB86b-vdW put the migration barrier from 0.82 to 0.95 eV, a spread of 14% of r²SCAN's value."}, "rates": {"about": "Each is log₁₀ of a rate in s⁻¹, as ν exp(−E/kT) with that functional's energy. ν is 1.9 THz, the frequency in a sine-shaped well of the limiting hop's r²SCAN height, length and mass. That leaves out the entropy and the number of equivalent hops, which can add two or more decades, and an error of 0.1 eV is 0.75 decades at 400 °C.", "one pair's passages over the highest saddle": {"100 °C": {"r²SCAN": -0.6, "PBEsol": 0.4, "RPBE": 1.2, "optB86b-vdW": 1.3}, "400 °C": {"r²SCAN": 5.2, "PBEsol": 5.7, "RPBE": 6.1, "optB86b-vdW": 6.2}, "800 °C": {"r²SCAN": 7.8, "PBEsol": 8.1, "RPBE": 8.4, "optB86b-vdW": 8.4}}}, "the lowest form, in r²SCAN": {"form": "The guest lies off the sites, 1.31 Å from the nearest. Empty sites: Si (1.3 Å from the guest), Si (1.3 Å from the guest).", "guest's nearest atoms' distances, Å": {"Si": [2.53, 2.53, 2.53, 2.53], "Ta": [2.61, 2.61, 3.2, 3.2, 3.2, 3.2]}, "guest's Bader charge, e": -1.27, "guest's Bader volume, Å³": 21.5, "guest's moment, μB": 0.0, "relaxation volume, Å³": 1.7, "atoms around the guest (x y z from it, Å)": "Si 1.16 -0.71 -2.13; Si -1.16 0.71 -2.13; Si -0.04 1.36 2.14; Si 0.04 -1.36 2.14; Ta -1.30 2.26 0.00; Ta 1.30 -2.26 0.00; Ta 1.15 2.07 -2.15; Ta -1.15 -2.07 -2.15; Ta 2.37 -0.03 2.16; Ta -2.37 0.03 2.16"}, "the highest saddle, in r²SCAN": {"on a hop in which": "the guest moves 2.41 Å", "guest's nearest atoms' distances, Å": {"Si": [2.46, 2.46, 2.86, 2.86], "Ta": [2.61, 2.61, 3.12, 3.12]}, "guest's Bader charge, e": -1.25, "guest's Bader volume, Å³": 22.0, "guest's moment, μB": 0.0, "relaxation volume, Å³": 2.4, "atoms around the guest (x y z from it, Å)": "Si 0.47 2.14 -1.12; Si 1.61 1.48 1.12; Ta -2.19 0.77 -1.21; Ta 1.76 -1.51 1.21; Si -1.85 -1.90 -1.07; Si -0.72 -2.55 1.07; Ta 2.83 0.73 -1.08; Ta -0.78 2.82 1.08; Ta 0.38 0.71 -3.26; Ta 0.42 0.69 3.26"}, "path": {"about": "Energies here are r²SCAN's with the quicker settings, over form A, which is the lowest with the final ones. These hops can be repeated without end, and each round advances the guest by 2.19 Å along [0 0 1] on average.", "forms": {"A": {"energy, eV": 0.0, "form": "The guest lies off the sites, 1.31 Å from the nearest. Empty sites: Si (1.3 Å from the guest), Si (1.3 Å from the guest)."}, "B": {"energy, eV": 0.17, "form": "The guest is on a site of Si, 0.1 Å from its centre. Empty site: Si (2.5 Å from the guest)."}, "C": {"energy, eV": 0.15, "form": "The guest is on a site of Si, 0.14 Å from its centre. Empty site: Si (3.0 Å from the guest)."}, "D": {"energy, eV": 0.17, "form": "The guest is on a site of Si, 0.08 Å from its centre. Empty site: Si (2.5 Å from the guest)."}}, "hops": [{"from": "A", "to": "B", "in which": "the guest moves 1.21 Å", "top, eV": 0.36}, {"from": "B", "to": "C", "in which": "an atom of Si moves 2.46 Å", "top, eV": 0.89}, {"from": "C", "to": "D", "in which": "an atom of Si moves 2.5 Å", "top, eV": 0.59}, {"from": "D", "to": "D", "in which": "the guest moves 2.41 Å", "top, eV": 1.0}, {"from": "D", "to": "C", "in which": "an atom of Si moves 2.5 Å", "top, eV": 0.59}, {"from": "C", "to": "B", "in which": "an atom of Si moves 2.46 Å", "top, eV": 0.89}, {"from": "B", "to": "A", "in which": "the guest moves 1.21 Å", "top, eV": 0.36}]}, "run_times": ["r²SCAN relaxation of the perfect supercell, in our DFT code (162 atoms): 145 s on 16 vCPUs (AMD EPYC).", "r²SCAN single points at the full cutoff, on the fine mesh with a search for lower electronic states, and on the coarse mesh, in our DFT code, 8 runs (161 to 162 atoms): 485 to 1,147 s each on 32 vCPUs (AMD EPYC, Intel Xeon).", "single points in PBEsol, RPBE, optB86b-vdW, in our DFT code, 4 runs (161 to 162 atoms): 394 to 1,372 s each on 8 vCPUs (AMD EPYC).", "relaxations of a reference crystal or molecule in each functional, in our DFT code, 8 runs (1 to 9 atoms): 11 to 128 s each on 8 vCPUs (AMD EPYC).", "a search for forms and paths with the learned potential PET-OMat-S 1.0, which only proposes structures (161 atoms): 996 s on 8 vCPUs (AMD EPYC).", "a stretch of the search for the lowest path, which is many r²SCAN relaxations and elastic bands, in our DFT code, 4 runs (161 atoms): 4 to 2,754 s each on 16 vCPUs (AMD EPYC).", "a search for single sites' forms with the learned potential PET-OMat-S 1.0, which only proposes structures, 2 runs (161 to 162 atoms): 61 to 224 s each on 4 vCPUs (AMD EPYC, Intel Xeon).", "r²SCAN relaxations of one site, in our DFT code, 2 runs (161 to 162 atoms): 240 to 358 s each on 8 vCPUs (AMD EPYC)."]}